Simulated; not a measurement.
{"film": "amorphous In–Sn–Zn oxide (In:Sn:Zn = 1:1:1)", "defect": "an oxygen vacancy", "series": "Oxygen vacancies in amorphous In–Sn–Zn oxide (In:Sn:Zn = 1:1:1), from site to site", "method": "Plane-wave PAW DFT in our DFT code, at the one k-point (¼, ¼, ¼) and at the film's own fixed lattice. r²SCAN found the structures, with the middle of a smooth cutoff at 330 eV in the searches and then at 540 eV. HSE06, DD-PBE0 and HISS are single points at those structures, at 510 eV. DD-PBE0 has 1/ε∞ = 0.256 of exact exchange, by the film's calculated ε∞, and HISS is a double range-separated hybrid. An even number of electrons was relaxed without spin, and then tested for a lower magnetic state in r²SCAN, but in the hybrids only at saddles with a narrow gap. \"HSE06, relaxed\" is no single point, but has each structure converged again in HSE06. At each charge DFT relaxed starting structures about the site, and for a full shell that stayed there a learned potential proposed more. The lowest form at the site was taken, which needn't be the lowest in the cell. Where hops were searched, it then settled, step by step, into any lower minimum that it reaches with its electrons kept, either over less than 0.2 eV or, if that minimum is no hop away, by a way no higher than its lowest hop. Values are for the settled form unless they say otherwise. A vacancy lies at that O site of the perfect film which is left over when all O are matched to those by the least movement, so it can move while trapped electrons stay on some of the same metals. An ionised one often settles at another site, and its main level then includes that move. Annealing, which wasn't done, would let an ionised one find lower sites and the glass close up further about it, and so raise its levels. Where no other start held two electrons, some moved metals or an O by 1 to 3 Å to make room for them, and how fast such a form arises is unknown. A formation energy has the Fermi level at the conduction edge, counts O from ½O₂ and H from ½H₂ at rest, and has Kumagai and Oba's correction for a charge's images. A level (q/q′) is the Fermi level at which those charges tie. Levels are counted from the same method's conduction edge in the perfect cell, with its atoms at rest, so a negative one is in the gap and a positive one in the band. That edge is at Γ, from a 2×2×2 mesh. Electrons that spread over more than a quarter of the atoms are the band's, and give no value. Atoms' shares and charges, lengths and harmonic wavenumbers are r²SCAN's. A free energy adds the ideal gas and three modes for each atom that comes or goes, and no other change in the film's vibrations or edges. To see whether the glass itself had relaxed, each full shell's form was undone, with any missing O put back in the best of up to 25 holes. A form one hop away wasn't, and may include such a gain. It's the end of one of the lowest few hops, and others may end lower. A metal counts as bonded to O and to H within 2.65 and 2.45 Å for In, 2.6 and 2.35 Å for Sn and 2.5 and 2.25 Å for Zn. A bond to O is broken or made if it passes that by 0.15 Å on both sides. Coordinates are in Å from the O, the vacant site, the H or the middle of two H.", "film's_making": "The film is modelled by 6 cubic and periodic cells of 150 atoms, with no surface and no hydrogen of their own. They're fully oxidised (In at +3, Sn at +4, Zn at +2), so no cation dopes them, and they have no carriers. A learned potential cooled each from a melt, at 30 K/ps from 1,900 to 700 K, at no pressure. Its cations began mixed at random, and cells so small can't show whether they would separate. 1 more of this film's cells was dropped for beginning to crystallise. r²SCAN relaxed the cells to zero pressure, though a cube keeps a shear stress, mostly of 1 to 2 GPa, and aged them: it put a vacancy (neutral, and +2) or a proton at each O, or a hydride beside each metal atom, relaxed, undid that and relaxed again, and kept forms that were over 0.04 eV lower with no O–O or metal–metal bond. A wider search can still find lower ones. A sputtered or ALD film isn't made so, and its structure may differ.", "known_errors": "A random sample of defects was repeated, across some tens of amorphous oxides of In or Sn with various other cations. At the same structures, 34 r²SCAN levels differed in VASP by 0.03 eV, and 70 formation energies by 0.05 (root mean squares; 2 and 4% of the gap). From each method's conduction edge, 136 levels lay on average 0.53 eV higher in r²SCAN than in the RPA with G₀W₀'s edge, and 0.38 higher in HSE06 (20 and 14% of G₀W₀'s gap). DD-PBE0's and HISS's differed from the RPA's by 2 and 4% of it (root mean squares), though their gaps are 19 and 23% wider. None of those was a one-electron level, or that of a hydroxyl's own search. The following tests are of the same methods in amorphous In–Ga–Zn oxides, and not in this film. At 34 sites r²SCAN's search was repeated with twice the effort and another seed. Of their 60 forms, 49 kept their energy within 0.05 eV. Seven came out lower, by up to 0.4 eV (about 30% of r²SCAN's gap), and four higher, by up to 0.75. Forms in five compositions were relaxed again in cells eight times as large, in r²SCAN at the lower cutoff and with no new search. Some bare vacancies then gave their electrons to the band, and fell by 0.4 to 1.5 eV (30% of r²SCAN's gap or more), so the small cell can hold forms that a film wouldn't. They were all three neutral ones whose filled level lay within 0.3 eV of the conduction edge, three of 13 from there to 0.7, and seven of nine at +1 within 0.6, but none of 13 deeper forms. With electrons kept at the defect, 39 levels moved by 0.05 eV (root mean square; 4% of that gap), and 81 formation energies by 0.06, but 20 others, in which more than five atoms move over 0.5 Å, by 0.18 (15%). Where the ionised vacancy barely stays at its site, how far it settles depends on the search. ", "lab_check": "Nothing that this method gives for defects in this film has been checked against measurements. Against six measured amorphous oxides with Sn or Mg, HSE06's gaps were on average 31% too narrow, and HISS's and DD-PBE0's 12 and 15% off (root mean squares). What follows is of the same method in oxides of In, Ga and Zn alone. We found no measured thermodynamic level or formation energy of this defect in an amorphous film, so those and their trends with composition are unchecked. In crystalline ZnO, each method makes the vacancy deep, with no stable +1 charge, as is observed. Its filled level's depth there was 32% (1.0 eV) less than its absorption peak's energy in HSE06, which misses our bar of 0.8 eV, and 9 to 11% less in DD-PBE0 and HISS. With no bar set, 53 neutral vacancies' filled levels in amorphous InGaZnO₄ were compared with the mean optical depths of states in two sorts of transistor, which were put down to vacancies only by comparison with DFT. On average HSE06's were 17 and 31% too shallow, DD-PBE0's 36 and 13% too deep, and HISS's within 15%. HSE06's gap of amorphous InGaZnO₄ is 21% under measured ones, and DD-PBE0's and HISS's are 8 to 9% over.", "cell": {"atoms": "In20 Sn20 Zn20 O90", "side_Å": 12.32, "film's_density_g/cm³": 6.49}, "site": "cell 4, site 68 (In2Zn), an O that was chosen at random, apart from its cell's others", "that_O_in_the_perfect_film": {"its_metals_(and_how_many_O_each_has)": "Zn at 1.93 Å (4 O), In at 2.03 Å (6 O), In at 2.04 Å (5 O)", "Bader_charge_e": -1.3, "electron's_potential_energy_over_the_mean_at_O_eV": 0.69, "atoms_within_3.5_Å_xyz": "O 0.00 0.00 0.00; Zn 0.83 -0.90 1.49; In -1.76 0.68 0.76; In 1.02 0.13 -1.76; O -0.83 -0.90 2.60; O -0.49 -0.57 -2.89; O 1.12 -2.68 0.74; O 1.94 0.68 2.22; O -2.92 -0.79 -0.33; O 2.88 0.79 -1.02; O 1.24 2.93 0.30; O -1.92 2.67 0.02; O -0.97 1.94 2.58; O 0.90 2.37 -2.27"}, "cell's_gap_eV": {"r²SCAN": 1.08, "HSE06": 2.17, "DD-PBE0": 2.92, "HISS": 3.11, "HSE06, relaxed": 2.24}, "calculated_static_permittivity_in_the_correction": 15.0, "charges": [{"charge": "+2", "starting_structures": "29, of which 4 went to another place or bonding", "has_settled_at_another_O_site": {"its_metals_(and_how_many_O_each_has)": "In at 2.01 Å (5 O), Sn at 2.03 Å (6 O), Sn at 2.10 Å (6 O)", "Bader_charge_e": -1.3, "electron's_potential_energy_over_the_mean_at_O_eV": 0.15}, "from_the_chosen_site_Å": 2.99, "film's_change": {"furthest_move": "O by 2.64 Å", "move_over_0.5_Å": "3 O", "bonds_broken": "2 Sn–O and 1 Zn–O", "bonds_made": "4 In–O and 1 Zn–O"}, "atoms_within_3.5_Å_xyz": "O -1.13 1.28 0.24; In 1.36 0.79 0.80; Sn -2.12 -0.41 0.40; O -1.28 -0.81 -1.58; Sn 0.18 0.38 -2.41; O 1.73 1.10 -1.37; O 0.37 0.41 2.57; O 2.63 -0.93 0.52; O -1.55 -2.17 1.02; O 1.52 -1.30 -2.20; Zn 1.96 -2.47 -0.47; O -0.41 2.41 -2.21; O 1.32 3.05 0.59; Sn -2.13 2.52 -1.03", "formation_energy_eV": {"r²SCAN": 2.06, "HSE06": 2.27, "DD-PBE0": 2.95, "HISS": 3.57, "HSE06, relaxed": 2.31}, "of_which_the_images'_correction_in_r²SCAN_eV": 0.4, "formation_energy_at_the_chosen_site,_before_it_settles_eV": {"r²SCAN": 2.71, "HSE06": 2.9, "DD-PBE0": 3.58, "HISS": 4.13, "HSE06, relaxed": 2.99}}, {"charge": "+1", "starting_structures": "3, of which 2 gave electrons to the conduction band", "trapped_electrons": {"of_the_highest_filled_level": "In with 4 O has 25% (and gains 0.44 e), In with 5 O has 10% (and gains 0.18 e)", "closest_of_those_metals": "In–In at 3.62 Å, against 3.79 in the perfect film"}, "film's_change": {"furthest_move": "O by 1.06 Å", "move_over_0.5_Å": "1 O, 1 In and 1 Zn", "bonds_broken": "2 In–O and 1 Zn–O", "bonds_made": "1 In–O and 1 Zn–O"}, "trapped_electrons'_Kohn–Sham_level_eV": {"r²SCAN": -0.43, "HSE06": -0.88, "DD-PBE0": -1.57, "HISS": -1.39, "HSE06, relaxed": -0.85}, "formation_energy_eV": {"r²SCAN": 3.32, "HSE06": 3.44, "DD-PBE0": 3.8, "HISS": 4.35, "HSE06, relaxed": 3.44}, "of_which_the_images'_correction_in_r²SCAN_eV": 0.1}, {"charge": "0", "starting_structures": "29, of which 2 gave electrons to the conduction band", "trapped_electrons": {"of_the_highest_filled_level": "In with 3 O has 25% (and gains 0.75 e), In with 5 O has 13% (and gains 0.37 e)", "closest_of_those_metals": "In–In at 3.10 Å, against 3.79 in the perfect film"}, "film's_change": {"furthest_move": "O by 0.97 Å", "move_over_0.5_Å": "1 O, 1 In and 1 Zn", "bonds_broken": "1 In–O and 1 Zn–O", "bonds_made": "1 Zn–O"}, "atoms_within_3.5_Å_xyz": "In 0.82 -0.33 -1.03; In -1.54 0.55 0.78; Zn 0.92 -1.32 2.04; O -0.94 -0.84 2.50; O -0.41 -0.48 -2.77; O 1.19 -2.58 0.52; O 1.85 0.58 2.21; O 2.74 0.72 -0.96; O -2.87 -0.78 -0.30; O 1.24 2.88 0.36; O -1.89 2.58 0.05; O -0.97 1.93 2.62; O 2.24 -1.59 -2.04", "trapped_electrons'_Kohn–Sham_level_eV": {"r²SCAN": -0.51, "HSE06": -1.03, "DD-PBE0": -1.72, "HISS": -1.52, "HSE06, relaxed": -1.16}, "formation_energy_eV": {"r²SCAN": 3.21, "HSE06": 3.07, "DD-PBE0": 3.11, "HISS": 3.59, "HSE06, relaxed": 3.06}}], "level_(+2/0)_from_the_conduction_edge_eV": {"r²SCAN": 0.58, "HSE06": 0.4, "DD-PBE0": 0.08, "HISS": 0.01, "HSE06, relaxed": 0.37}, "stable_charge_at_the_conduction_edge,_before_any_hop": {"r²SCAN": "+2", "HSE06": "+2", "DD-PBE0": "+2", "HISS": "+2", "HSE06, relaxed": "+2"}, "those_methods_agree_on_it": true, "levels_with_every_charge_at_the_chosen_site_eV": {"(+2/0)": {"r²SCAN": 0.25, "HSE06": 0.08, "DD-PBE0": -0.24, "HISS": -0.27, "HSE06, relaxed": 0.04}, "(+2/+1)": {"r²SCAN": 0.62, "HSE06": 0.53, "DD-PBE0": 0.22, "HISS": 0.22, "HSE06, relaxed": 0.45}, "(+1/0)": {"r²SCAN": -0.11, "HSE06": -0.36, "DD-PBE0": -0.69, "HISS": -0.75, "HSE06, relaxed": -0.38}}, "correlation_energy_U_there,_the_second_electron's_level_less_the_first's_eV": {"r²SCAN": -0.73, "HSE06": -0.89, "DD-PBE0": -0.91, "HISS": -0.97, "HSE06, relaxed": -0.83}, "repeats": [{"method": "Exact exchange with RPA correlation in our DFT code, on r²SCAN's orbitals, with a screening cutoff of 200 eV and at the same k-point and structures. The program warns of so coarse a mesh, but in one InGaZnO₄ cell a 2×2×2 one moved a level and two barriers by under 0.01 eV (about 1% of a barrier). The gap and the edge are G₀W₀'s, on r²SCAN, with a 2×2×2 mesh and a screening cutoff of 100 eV, and the images' correction is r²SCAN's.", "cell's_gap_eV": 2.46, "level_(+2/0)_from_the_conduction_edge_eV": 0.13}], "notes": ["At charge +1, in r²SCAN, the highest filled level lies over the conduction edge or within 0.6 eV of it, so in a larger cell the band may take its electrons."], "note_on_the_runs": "A run of rough relaxations has up to four, with the time of all and the steps of the longest.", "run_times": ["rough r²SCAN relaxations of a search, in our DFT code, 35 runs (149 to 150 atoms): 56 to 2,218 s each on 4 vCPUs (AMD EPYC, Intel Xeon).", "relaxations with a learned potential, and not DFT, 2 runs (149 atoms): 5 to 18 s each on one shared H100.", "r²SCAN relaxation and single point, in our DFT code, 5 runs (149 to 150 atoms): 148 to 410 s each on 8 vCPUs (AMD EPYC, Intel Xeon).", "single points in HSE06, DD-PBE0, HISS, with the search for lower states, in our DFT code, 4 runs (149 atoms): 591 to 2,549 s each on 16 vCPUs (AMD EPYC, Intel Xeon).", "HSE06 relaxation and single point, in our DFT code, 4 runs (149 atoms): 338 to 1,172 s each on 16 vCPUs (AMD EPYC, Intel Xeon).", "the molecule O₂ in each method, in our DFT code (2 atoms): 66 s on one H200.", "r²SCAN force constants by finite differences, in our DFT code (150 atoms): 164 s on 8 vCPUs (AMD EPYC).", "single point with r²SCAN, then GW, in our DFT code (150 atoms): 38 s on one H100.", "single point with r²SCAN, then the RPA, in our DFT code, 2 runs (149 atoms): 68 to 71 s each on one H100.", "single points in HSE06, DD-PBE0, HISS, with the search for lower states, in our DFT code (150 atoms): 41 s on one H100.", "HSE06 relaxation and single point, in our DFT code (150 atoms): 21 s on one H100.", "single points in r²SCAN, HSE06, DD-PBE0, HISS, with the search for lower states, in our DFT code (150 atoms): 2,543 s on 32 vCPUs (Intel Xeon).", "single points in HSE06, with the search for lower states, in our DFT code (150 atoms): 622 s on 32 vCPUs (AMD EPYC)."]}